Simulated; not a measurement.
{"formula": "CaMg6VO8", "space_group": "P4/mmm", "property": "relaxed structure and formation energy", "method": {"name": "r²SCAN+U (U = 1 eV on V)", "program": "dft", "known_error": "On oxides and halides with a U in our tests, it missed measured formation enthalpies by 0.03 eV per atom and volumes by 1% on average. Its competing phases and elements may have used any of our builds. Put on one zero, their energies agreed within 0.13 meV per atom in nine of ten, but about one magnetic run in fifty ended in another state."}, "notes": ["A learned potential took the relaxation's first steps, and DFT finished it. No distortion of lower symmetry was looked for, except any that an order of spins or orbitals brings, so the crystal may be unstable against one.", "The hull is built from a list of measured and predicted phases of these elements, in the same method. Most of those were relaxed by a learned potential and then loosely by DFT, which in a few left the potential's cell as it was.", "The energies of the metals with a U, and of O₂, F₂ and Cl₂, each have a shift that is fitted to measured formation enthalpies.", "A label such as Mg1 counts that element's sites, in the structure's order.", "The formation energy is relative to fcc Ca, hcp Mg, V's fitted energy and O₂'s fitted energy.", "The relaxed crystal is itself among the listed phases, one from the Materials Project.", "In our tests on oxides, the gap in r²SCAN with a U missed measured ones by 0.5 eV on average, and was about as often too wide as too narrow.", "r²SCAN+U can choose the wrong magnetic order, or give one to a crystal that really has none."], "caution": "Some of these results are doubtful; see the notes after them.", "values": {"formation_energy_eV_per_atom": -2.893, "energy_above_hull_meV_per_atom": 77, "band_gap_eV": 2.27, "density_g_per_cm3": 3.77, "volume_Å3_per_atom": 10.05, "magnetic_order": "antiferromagnetic", "kind_of_order_is_decided_in_this_method": true, "net_moment_μB_per_formula_unit": 0.0, "dimensions_of_bonding": 3, "is_polar": false, "nearest_neighbours_Å": {"Mg–O": 2.02, "Ca–O": 2.16, "V–O": 2.16}, "neighbours": {"Ca": "6 O (4 at 2.16 and 2 at 2.28 Å) [CaO₆ octahedron]", "Mg1": "6 O (2 at 2.02 and 4 at 2.16 Å) [MgO₆ octahedron]", "Mg2 and Mg3": "6 O at 2.08 to 2.21 Å [MgO₆ octahedron]", "V": "6 O (4 at 2.16 and 2 at 2.19 Å) [VO₆ octahedron]", "O1": "6 Mg (2 at 2.08 and 4 at 2.16 Å)", "O2": "2 Ca at 2.16 Å, 2 V at 2.16 Å and 2 Mg at 2.21 Å", "O3": "5 Mg (1 at 2.02 and 4 at 2.16 Å) and 1 Ca at 2.28 Å", "O4": "5 Mg (1 at 2.10 and 4 at 2.16 Å) and 1 V at 2.19 Å"}, "shortest_distances_of_other_pairs_Å": {"Mg–Mg": 3.0, "Ca–V": 3.06, "Ca–Mg": 3.09, "Mg–V": 3.09}, "lowest_mixture_of_other_formulas": [{"formula": "MgO", "space_group": "Fm-3m", "share_of_atoms": 0.75, "formation_energy_eV_per_atom": -3.047, "structure_is_from": "the Materials Project"}, {"formula": "CaV2O4", "space_group": "P2_1/c", "share_of_atoms": 0.146, "formation_energy_eV_per_atom": -2.81, "structure_is_from": "the Materials Project"}, {"formula": "CaO", "space_group": "Fm-3m", "share_of_atoms": 0.083, "formation_energy_eV_per_atom": -3.293, "structure_is_from": "the Materials Project"}, {"formula": "V", "share_of_atoms": 0.021}], "energy_above_that_mixture_meV_per_atom": 77}, "structure": {"cell": {"a": 4.327, "c": 8.589}, "sites": [["Ca", "1a", 0, 0, 0], ["Mg", "1b", 0, 0, 0.5], ["Mg", "1d", 0.5, 0.5, 0.5], ["Mg", "4i", 0, 0.5, 0.2574], ["V", "1c", 0.5, 0.5, 0], ["O", "2e", 0, 0.5, 0.5], ["O", "2f", 0, 0.5, 0], ["O", "2g", 0, 0, 0.2651], ["O", "2h", 0.5, 0.5, 0.2552]], "relaxed_in": "r²SCAN+U (U = 1 eV on V)", "before_relaxation": {"source": "a calculated one from the Materials Project", "space_group": "P4/mmm", "cell": {"a": 4.388, "c": 8.684}, "sites": [["Ca", "1a", 0, 0, 0], ["Mg", "1b", 0, 0, 0.5], ["Mg", "1d", 0.5, 0.5, 0.5], ["Mg", "4i", 0, 0.5, 0.2573], ["V", "1c", 0.5, 0.5, 0], ["O", "2e", 0, 0.5, 0.5], ["O", "2f", 0, 0.5, 0], ["O", "2g", 0, 0, 0.2647], ["O", "2h", 0.5, 0.5, 0.2554]]}}, "notes_on_the_results": {"notes": ["Through its 6 O, Ca shares edges with 8 Mg and 4 V, and corners with 4 Ca (Ca–O–Ca 180°) and 2 Mg. Through its 6 O, Mg1 shares edges with 12 Mg, and corners with 2 Ca and 4 Mg (Mg–O–Mg 180°). Through its 6 O, Mg2 shares edges with 12 Mg, and corners with 4 Mg (Mg–O–Mg 180°) and 2 V. Through its 6 O, Mg3 shares edges with 2 Ca, 8 Mg and 2 V, and corners with 6 Mg (Mg–O–Mg 177 to 180°). Through its 6 O, V shares edges with 4 Ca and 8 Mg, and corners with 2 Mg and 4 V (V–O–V 180°).", "Learned potentials relaxed some other structures of this formula and put them higher, and DFT didn't calculate them, so one may still be lower.", "The lowest calculated mixture of competing phases rests on the fitted energy of V, with which that metal's compounds are usually off by 0.1 eV for each of its atoms, and seldom by over 0.3. Alloys and other metal-rich compounds of V are left out in r²SCAN+U, and one of them might lower the mixture.", "Occupations of the d shells' natural orbitals, out of 1 for each spin, with U = 1 eV on V: V, majority 0.99 × 2, 0.97, 0.16, 0.15 and minority 0.13 × 2, 0.06, 0.05 × 2.", "Whether the band gap is direct is left open, since the calculated cell, of 32 atoms, is nearly 16 copies of a smaller one, whose bands it folds together."]}, "run_times": {"relaxation_and_ground_state": ["The learned potential PET-OMat, first guess at the structure, which DFT may not use (16 atoms): 9 s on 4 vCPUs (AMD EPYC).", "r²SCAN+U single point, 9 runs: from 7 s (16 atoms, 64 k-points, light settings) to 25 s (32 atoms, 32 k-points, spin-polarised, light settings) on 4 vCPUs (AMD EPYC), summing to 2.3 min.", "r²SCAN+U single point (32 atoms, 108 k-points, spin-polarised): 12 s on 16 vCPUs (AMD EPYC).", "r²SCAN+U relaxation, 2 runs (spin-polarised): 10 s (16 atoms, 64 k-points, 5 steps) and 14 s (32 atoms, 36 k-points, 4 steps) on 16 vCPUs (AMD EPYC).", "r²SCAN+U single point with band energies, 3 runs (32 atoms, 108 k-points, spin-polarised): from 18 s (bands at 36 k-points) to 29 s (bands at 64 k-points) on 16 vCPUs (AMD EPYC), summing to 68 s.", "Together these used 38 vCPU-minutes."]}}